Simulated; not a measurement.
{"material": "amorphous Al₀.₅Ta₀.₅O₁.₄₅N₀.₃₆ on GaN", "family": "amorphous insulators on GaN and silicon carbide", "design": {"channel": "GaN", "host": "Al", "guest": "Ta", "share": 0.5, "nitrogen": 0.2}, "what": "one periodic stack of amorphous Al₀.₅Ta₀.₅O₁.₄₅N₀.₃₆ and GaN(0001), with two interfaces", "formula": "Al20Ga120Ta20H18N136O65", "method": "Quenched from the melt with the learned potential PET-MAD, and partly relaxed in r²SCAN with the channel's inner planes held. The barriers use this stack's line-up, HSE06 edges for the channel, and dielectric-dependent PBE0 edges for the vibrating glass. The channel is two mirrored halves, whose backs are capped with hydrogen and face each other across a gap.", "check_against_measurements": {"summary": "Barriers for holes were compared with 18 photoemission values from three groups, mostly of simple oxides on GaN. A change of insulator within one group's values was 0.63 eV off, against 1.03 eV for predicting no change, but among the metal oxides alone it was hardly better than predicting no change. Barriers for electrons failed the same check (1.6 eV off, no better than no change), and oxynitrides, the interface's own dipole and the other properties are unchecked.", "properties": {"barrier for holes": {"bar": "missed, with an error in a change of 0.63 eV, where 0.5 was allowed and predicting no change gives 1.03", "least_change_taken_as_resolved": "0.65 eV"}}, "failed": {"barrier for electrons": "an error in a change of 1.63 eV, against a bar of 0.50 and 1.60 for predicting no change"}}, "caveats": ["The hybrid's gaps of these glasses can miss those of real films by about 2 eV either way. Silica's is 9.9 eV against a measured 8.9 (Afanas'ev and Stesmans, 2000), and MgO's barriers on GaN are 2.3 eV for holes and 0.1 for electrons, against a measured 1.2 and 2.8 (Supardan and colleagues, 2019)."], "caution": "Some of these results are doubtful; see the notes after them.", "against_photoemission": "This very pair wasn't compared. In the check's Al₂O₃ on GaN, the insulator's conduction edge over the channel's valence edge is 0.13 eV above the median of 3 series of measurements (whose values span 0.8 eV), and the barrier for holes is within 0.1 eV of the median of 2 series of measurements (whose values span 0.8 eV). In the check's Al₀.₆₄Ti₀.₃₆O₁.₆₈ on GaN, the insulator's conduction edge over the channel's valence edge is 1.55 eV above one group's measured value, and the barrier for holes is 0.66 eV above one group's measured value. In the check's Ta₂O₅ on GaN, the insulator's conduction edge over the channel's valence edge is 0.78 eV above one group's measured value, and the barrier for holes is 0.44 eV above one group's measured value. Nitrogen moves the valence edge, and this design may miss by another amount.", "quench_ps": 13.8, "barriers_ev": {"electrons": 1.425, "holes": 0.189}, "r2scan_gap_at_one_k_point_ev": 1.829, "largest_force_left_ev_angstrom": 0.113, "structure_from_learned_potential": {"lattice_angstrom": [[9.567, 5.524, 0.0], [-9.567, 5.524, 0.0], [0.0, 0.0, 45.796]], "sites_fractional": [["Ga", 0.9959, 0.4999, 0.612], ["Ga", 0.167, 0.8336, 0.6102], ["Ga", 0.0057, 0.0038, 0.6125], ["Ga", 0.1653, 0.3383, 0.6131], ["Ga", 0.3313, 0.667, 0.6138], ["Ga", 0.335, 0.165, 0.6101], ["Ga", 0.5023, 0.5064, 0.6105], ["Ga", 0.6763, 0.839, 0.6134], ["Ga", 0.4963, 0.9917, 0.6144], ["Ga", 0.661, 0.3322, 0.6114], ["Ga", 0.8347, 0.6689, 0.6117], ["Ga", 0.8282, 0.1699, 0.6149], ["N", 0.1654, 0.6652, 0.5981], ["N", 0.3361, 0.9971, 0.5977], ["N", 0.1695, 0.1724, 0.5993], ["N", 0.3325, 0.5023, 0.5989], ["N", 0.5033, 0.8296, 0.5996], ["N", 0.4977, 0.3359, 0.5979], ["N", 0.6716, 0.6738, 0.5977], ["N", 0.8395, 0.009, 0.5996], ["N", 0.6604, 0.1629, 0.5994], ["N", 0.8283, 0.4988, 0.5978], ["N", 0.0006, 0.8359, 0.5974], ["N", 0.9947, 0.3313, 0.5991], ["Ga", 0.1667, 0.6661, 0.5558], ["Ga", 0.3344, 0.9991, 0.5554], ["Ga", 0.1666, 0.1676, 0.5561], ["Ga", 0.3329, 0.5006, 0.5561], ["Ga", 0.5005, 0.8326, 0.5566], ["Ga", 0.5001, 0.3339, 0.5553], ["Ga", 0.668, 0.6685, 0.5555], ["Ga", 0.8342, 0.0017, 0.5565], ["Ga", 0.6658, 0.1655, 0.5564], ["Ga", 0.8329, 0.5, 0.5556], ["Ga", 0.9998, 0.8336, 0.5554], ["Ga", 0.9986, 0.3324, 0.5563], ["N", 0.0, 0.5, 0.542], ["N", 0.1667, 0.8333, 0.542], ["N", 0.0, 0.0, 0.542], ["N", 0.1667, 0.3333, 0.542], ["N", 0.3333, 0.6667, 0.542], ["N", 0.3333, 0.1667, 0.542], ["N", 0.5, 0.5, 0.542], ["N", 0.6667, 0.8333, 0.542], ["N", 0.5, 0.0, 0.542], ["N", 0.6667, 0.3333, 0.542], ["N", 0.8333, 0.6667, 0.542], ["N", 0.8333, 0.1667, 0.542], ["Ga", 0.0, 0.5, 0.4992], ["Ga", 0.1667, 0.8333, 0.4992], ["Ga", 0.0, 0.0, 0.4992], ["Ga", 0.1667, 0.3333, 0.4992], ["Ga", 0.3333, 0.6667, 0.4992], ["Ga", 0.3333, 0.1667, 0.4992], ["Ga", 0.5, 0.5, 0.4992], ["Ga", 0.6667, 0.8333, 0.4992], ["Ga", 0.5, 0.0, 0.4992], ["Ga", 0.6667, 0.3333, 0.4992], ["Ga", 0.8333, 0.6667, 0.4992], ["Ga", 0.8333, 0.1667, 0.4992], ["N", 0.1667, 0.6667, 0.4853], ["N", 0.3333, 1.0, 0.4853], ["N", 0.1667, 0.1667, 0.4853], ["N", 0.3333, 0.5, 0.4853], ["N", 0.5, 0.8333, 0.4853], ["N", 0.5, 0.3333, 0.4853], ["N", 0.6667, 0.6667, 0.4853], ["N", 0.8333, 1.0, 0.4853], ["N", 0.6667, 0.1667, 0.4853], ["N", 0.8333, 0.5, 0.4853], ["N", 0.0, 0.8333, 0.4853], ["N", 1.0, 0.3333, 0.4853], ["Ga", 0.1667, 0.6667, 0.4425], ["Ga", 0.3333, 1.0, 0.4425], ["Ga", 0.1667, 0.1667, 0.4425], ["Ga", 0.3333, 0.5, 0.4425], ["Ga", 0.5, 0.8333, 0.4425], ["Ga", 0.5, 0.3333, 0.4425], ["Ga", 0.6667, 0.6667, 0.4425], ["Ga", 0.8333, 1.0, 0.4425], ["Ga", 0.6667, 0.1667, 0.4425], ["Ga", 0.8333, 0.5, 0.4425], ["Ga", 0.0, 0.8333, 0.4425], ["Ga", 1.0, 0.3333, 0.4425], ["N", 0.0, 0.5, 0.4286], ["N", 0.1667, 0.8333, 0.4286], ["N", 0.0, 0.0, 0.4286], ["N", 0.1667, 0.3333, 0.4286], ["N", 0.3333, 0.6667, 0.4286], ["N", 0.3333, 0.1667, 0.4286], ["N", 0.5, 0.5, 0.4286], ["N", 0.6667, 0.8333, 0.4286], ["N", 0.5, 0.0, 0.4286], ["N", 0.6667, 0.3333, 0.4286], ["N", 0.8333, 0.6667, 0.4286], ["N", 0.8333, 0.1667, 0.4286], ["Ga", 0.0, 0.5, 0.3858], ["Ga", 0.1667, 0.8333, 0.3858], ["Ga", 0.0, 0.0, 0.3858], ["Ga", 0.1667, 0.3333, 0.3858], ["Ga", 0.3333, 0.6667, 0.3858], ["Ga", 0.3333, 0.1667, 0.3858], ["Ga", 0.5, 0.5, 0.3858], ["Ga", 0.6667, 0.8333, 0.3858], ["Ga", 0.5, 0.0, 0.3858], ["Ga", 0.6667, 0.3333, 0.3858], ["Ga", 0.8333, 0.6667, 0.3858], ["Ga", 0.8333, 0.1667, 0.3858], ["N", 0.1667, 0.6667, 0.3718], ["N", 0.3333, 1.0, 0.3718], ["N", 0.1667, 0.1667, 0.3718], ["N", 0.3333, 0.5, 0.3718], ["N", 0.5, 0.8333, 0.3718], ["N", 0.5, 0.3333, 0.3718], ["N", 0.6667, 0.6667, 0.3718], ["N", 0.8333, 1.0, 0.3718], ["N", 0.6667, 0.1667, 0.3718], ["N", 0.8333, 0.5, 0.3718], ["N", 0.0, 0.8333, 0.3718], ["N", 1.0, 0.3333, 0.3718], ["H", 0.3333, 1.0, 0.3496], ["H", 0.1667, 0.1667, 0.3496], ["H", 0.3333, 0.5, 0.3496], ["H", 0.5, 0.8333, 0.3496], ["H", 0.6667, 0.6667, 0.3496], ["H", 0.6667, 0.1667, 0.3496], ["H", 0.8333, 0.5, 0.3496], ["H", 0.0, 0.8333, 0.3496], ["H", 1.0, 0.3333, 0.3496], ["Ga", 0.9924, 0.4978, 0.9991], ["Ga", 0.1656, 0.8345, 0.0061], ["Ga", 0.9995, 0.0044, 0.0011], ["Ga", 0.1629, 0.3374, 0.0004], ["Ga", 0.3441, 0.6705, 0.9956], ["Ga", 0.3308, 0.1736, 0.002], ["Ga", 0.4957, 0.4974, 0.0007], ["Ga", 0.6687, 0.837, 0.0009], ["Ga", 0.5043, 0.0039, 0.9997], ["Ga", 0.6634, 0.3337, 0.9995], ["Ga", 0.8327, 0.6694, 1.0], ["Ga", 0.8351, 0.1708, 0.9987], ["N", 0.1689, 0.6663, 0.0106], ["N", 0.3335, 0.0035, 0.0131], ["N", 0.1651, 0.1716, 0.0147], ["N", 0.3306, 0.5025, 0.0141], ["N", 0.5006, 0.8371, 0.0139], ["N", 0.5001, 0.3346, 0.0152], ["N", 0.6649, 0.667, 0.0134], ["N", 0.8334, 0.0044, 0.0149], ["N", 0.6685, 0.1712, 0.0141], ["N", 0.83, 0.5022, 0.0139], ["N", 0.9991, 0.833, 0.0152], ["N", 0.9983, 0.3368, 0.0142], ["Ga", 0.1675, 0.6644, 0.0561], ["Ga", 0.3353, 0.0019, 0.0572], ["Ga", 0.1662, 0.1676, 0.0571], ["Ga", 0.3329, 0.5006, 0.0564], ["Ga", 0.4998, 0.8334, 0.0563], ["Ga", 0.5012, 0.3343, 0.0572], ["Ga", 0.6663, 0.6667, 0.0565], ["Ga", 0.833, 0.001, 0.0569], ["Ga", 0.6678, 0.1677, 0.0564], ["Ga", 0.8326, 0.4999, 0.0565], ["Ga", 0.9984, 0.833, 0.0578], ["Ga", 0.9994, 0.3329, 0.0566], ["N", 0.0, 0.5, 0.0707], ["N", 0.1667, 0.8333, 0.0707], ["N", 0.0, 0.0, 0.0707], ["N", 0.1667, 0.3333, 0.0707], ["N", 0.3333, 0.6667, 0.0707], ["N", 0.3333, 0.1667, 0.0707], ["N", 0.5, 0.5, 0.0707], ["N", 0.6667, 0.8333, 0.0707], ["N", 0.5, 0.0, 0.0707], ["N", 0.6667, 0.3333, 0.0707], ["N", 0.8333, 0.6667, 0.0707], ["N", 0.8333, 0.1667, 0.0707], ["Ga", 0.0, 0.5, 0.1134], ["Ga", 0.1667, 0.8333, 0.1134], ["Ga", 0.0, 0.0, 0.1134], ["Ga", 0.1667, 0.3333, 0.1134], ["Ga", 0.3333, 0.6667, 0.1134], ["Ga", 0.3333, 0.1667, 0.1134], ["Ga", 0.5, 0.5, 0.1134], ["Ga", 0.6667, 0.8333, 0.1134], ["Ga", 0.5, 0.0, 0.1134], ["Ga", 0.6667, 0.3333, 0.1134], ["Ga", 0.8333, 0.6667, 0.1134], ["Ga", 0.8333, 0.1667, 0.1134], ["N", 0.1667, 0.6667, 0.1274], ["N", 0.3333, 1.0, 0.1274], ["N", 0.1667, 0.1667, 0.1274], ["N", 0.3333, 0.5, 0.1274], ["N", 0.5, 0.8333, 0.1274], ["N", 0.5, 0.3333, 0.1274], ["N", 0.6667, 0.6667, 0.1274], ["N", 0.8333, 1.0, 0.1274], ["N", 0.6667, 0.1667, 0.1274], ["N", 0.8333, 0.5, 0.1274], ["N", 0.0, 0.8333, 0.1274], ["N", 1.0, 0.3333, 0.1274], ["Ga", 0.1667, 0.6667, 0.1701], ["Ga", 0.3333, 1.0, 0.1701], ["Ga", 0.1667, 0.1667, 0.1701], ["Ga", 0.3333, 0.5, 0.1701], ["Ga", 0.5, 0.8333, 0.1701], ["Ga", 0.5, 0.3333, 0.1701], ["Ga", 0.6667, 0.6667, 0.1701], ["Ga", 0.8333, 1.0, 0.1701], ["Ga", 0.6667, 0.1667, 0.1701], ["Ga", 0.8333, 0.5, 0.1701], ["Ga", 0.0, 0.8333, 0.1701], ["Ga", 1.0, 0.3333, 0.1701], ["N", 0.0, 0.5, 0.1841], ["N", 0.1667, 0.8333, 0.1841], ["N", 0.0, 0.0, 0.1841], ["N", 0.1667, 0.3333, 0.1841], ["N", 0.3333, 0.6667, 0.1841], ["N", 0.3333, 0.1667, 0.1841], ["N", 0.5, 0.5, 0.1841], ["N", 0.6667, 0.8333, 0.1841], ["N", 0.5, 0.0, 0.1841], ["N", 0.6667, 0.3333, 0.1841], ["N", 0.8333, 0.6667, 0.1841], ["N", 0.8333, 0.1667, 0.1841], ["Ga", 0.0, 0.5, 0.2268], ["Ga", 0.1667, 0.8333, 0.2268], ["Ga", 0.0, 0.0, 0.2268], ["Ga", 0.1667, 0.3333, 0.2268], ["Ga", 0.3333, 0.6667, 0.2268], ["Ga", 0.3333, 0.1667, 0.2268], ["Ga", 0.5, 0.5, 0.2268], ["Ga", 0.6667, 0.8333, 0.2268], ["Ga", 0.5, 0.0, 0.2268], ["Ga", 0.6667, 0.3333, 0.2268], ["Ga", 0.8333, 0.6667, 0.2268], ["Ga", 0.8333, 0.1667, 0.2268], ["N", 0.1667, 0.6667, 0.2408], ["N", 0.3333, 1.0, 0.2408], ["N", 0.1667, 0.1667, 0.2408], ["N", 0.3333, 0.5, 0.2408], ["N", 0.5, 0.8333, 0.2408], ["N", 0.5, 0.3333, 0.2408], ["N", 0.6667, 0.6667, 0.2408], ["N", 0.8333, 1.0, 0.2408], ["N", 0.6667, 0.1667, 0.2408], ["N", 0.8333, 0.5, 0.2408], ["N", 0.0, 0.8333, 0.2408], ["N", 1.0, 0.3333, 0.2408], ["H", 0.3333, 1.0, 0.2631], ["H", 0.1667, 0.1667, 0.2631], ["H", 0.3333, 0.5, 0.2631], ["H", 0.5, 0.8333, 0.2631], ["H", 0.6667, 0.6667, 0.2631], ["H", 0.6667, 0.1667, 0.2631], ["H", 0.8333, 0.5, 0.2631], ["H", 0.0, 0.8333, 0.2631], ["H", 1.0, 0.3333, 0.2631], ["Al", 0.8863, 0.5402, 0.7665], ["Ta", 0.2184, 0.8817, 0.8466], ["O", 0.7779, 0.1728, 0.8536], ["N", 0.4982, 0.6933, 0.8361], ["O", 0.3063, 0.6683, 0.6542], ["O", 0.9867, 0.2445, 0.9046], ["O", 0.8374, 0.6598, 0.9586], ["O", 0.9633, 0.4538, 0.8539], ["O", 0.3497, 0.4744, 0.9152], ["O", 0.8056, 0.102, 0.7456], ["N", 0.8427, 0.1747, 0.9568], ["Ta", 0.4628, 0.1453, 0.9395], ["O", 0.3101, 0.8852, 0.7034], ["Ta", 0.8173, 0.3551, 0.8273], ["N", 0.136, 0.7429, 0.8753], ["O", 0.3961, 0.6875, 0.9577], ["Ta", 0.6887, 0.0148, 0.9412], ["O", 0.7804, 0.1716, 0.6563], ["O", 0.5596, 0.1871, 0.7048], ["O", 0.3476, 0.445, 0.7443], ["O", 0.8014, 0.861, 0.8128], ["O", 0.6875, 0.8506, 0.9603], ["Al", 0.6335, 0.35, 0.7277], ["O", 0.298, 0.1134, 0.7005], ["O", 0.2629, 0.509, 0.7945], ["Ta", 0.2873, 0.1473, 0.7789], ["O", 0.25, 0.2206, 0.9087], ["Al", 0.8064, 0.4901, 0.9447], ["Ta", 0.6694, 0.5481, 0.6763], ["N", 0.8138, 0.5263, 0.904], ["Ta", 0.0932, 0.7682, 0.7296], ["Ta", 0.2268, 0.5259, 0.7574], ["Ta", 0.8569, 0.0992, 0.8833], ["O", 0.81, 0.9569, 0.9142], ["O", 0.0806, 0.6411, 0.6984], ["Ta", 0.3884, 0.8897, 0.7825], ["O", 0.039, 0.3388, 0.7526], ["O", 0.0592, 0.8674, 0.8275], ["Al", 0.9142, 0.8721, 0.8408], ["Ta", 0.0024, 0.5652, 0.888], ["N", 0.8427, 0.6773, 0.6535], ["N", 0.5283, 0.0329, 0.9583], ["O", 0.2981, 0.0044, 0.9246], ["O", 0.638, 0.2878, 0.843], ["O", 0.6721, 0.7943, 0.7562], ["O", 0.5048, 0.0145, 0.7481], ["Al", 0.2982, 0.3317, 0.9424], ["O", 0.3317, 0.7266, 0.7568], ["O", 0.842, 0.5034, 0.8032], ["N", 0.1072, 0.1035, 0.7604], ["O", 0.3482, 0.2073, 0.9615], ["Ta", 0.4102, 0.5007, 0.8309], ["N", 0.5672, 0.9111, 0.7894], ["Al", 0.3294, 0.2907, 0.7173], ["O", 0.8409, 0.2549, 0.7981], ["Ta", 0.391, 0.783, 0.6894], ["Ta", 0.6169, 0.7752, 0.8027], ["O", 0.6422, 0.3261, 0.6525], ["O", 0.36, 0.3195, 0.799], ["O", 0.2345, 0.9256, 0.751], ["Ta", 0.8755, 0.8639, 0.6807], ["O", 0.0355, 0.9973, 0.6528], ["O", 0.9043, 0.0088, 0.7062], ["O", 0.9371, 0.0207, 0.86], ["Al", 0.0048, 0.3412, 0.9392], ["O", 0.6488, 0.3434, 0.9584], ["O", 0.9492, 0.3441, 0.6969], ["N", 0.5762, 0.8879, 0.7044], ["O", 0.5402, 0.5424, 0.6493], ["N", 0.5049, 0.4575, 0.8645], ["N", 0.664, 0.0569, 0.9009], ["N", 0.034, 0.8488, 0.6982], ["O", 0.2722, 0.7959, 0.8144], ["O", 0.7586, 0.4509, 0.6974], ["O", 0.4602, 0.4745, 0.9613], ["O", 0.7363, 0.8922, 0.6536], ["Al", 0.477, 0.2258, 0.6753], ["O", 0.4869, 0.376, 0.6946], ["Al", 0.8133, 0.3477, 0.673], ["O", 0.0137, 0.8942, 0.9076], ["O", 0.1504, 0.3353, 0.959], ["Al", 0.399, 0.0543, 0.7251], ["Al", 0.7318, 0.687, 0.7413], ["O", 0.3568, 0.0474, 0.7989], ["Ta", 0.5894, 0.1319, 0.8714], ["N", 0.4216, 0.2411, 0.7482], ["Al", 0.8524, 0.2647, 0.7606], ["Al", 0.4733, 0.4335, 0.768], ["Ta", 0.6785, 0.5784, 0.8851], ["Al", 0.0099, 0.684, 0.6673], ["O", 0.94, 0.4569, 0.96], ["N", 0.9949, 0.9712, 0.9621], ["O", 0.9013, 0.6957, 0.7489], ["Ta", 0.114, 0.4761, 0.6791], ["O", 0.0635, 0.5987, 0.7557], ["O", 0.7782, 0.3672, 0.7503], ["O", 0.5017, 0.948, 0.6544], ["N", 0.9775, 0.5044, 0.6528], ["O", 0.6343, 0.6624, 0.9162], ["O", 0.1541, 0.3752, 0.6522], ["Ta", 0.016, 0.158, 0.7342], ["Al", 0.1867, 0.0358, 0.9019], ["Al", 0.6674, 0.9958, 0.6709], ["O", 0.634, 0.5003, 0.7473], ["O", 0.3408, 0.1316, 0.6494], ["Al", 0.3231, 0.3703, 0.8844], ["O", 0.2757, 0.5894, 0.707], ["N", 0.7196, 0.7025, 0.7014], ["Ta", 0.8779, 0.8475, 0.9364], ["O", 0.7973, 0.7158, 0.8607], ["O", 0.5441, 0.5714, 0.7937], ["O", 0.0744, 0.4968, 0.9147], ["O", 0.2424, 0.0437, 0.8663], ["O", 0.5398, 0.2192, 0.9022], ["Al", 0.4738, 0.6102, 0.938], ["O", 0.1618, 0.2643, 0.7079], ["Al", 0.1858, 0.9934, 0.6711], ["O", 0.1568, 0.8352, 0.6506], ["O", 0.4399, 0.9833, 0.8558], ["O", 0.2464, 0.3988, 0.8537], ["Al", 0.6326, 0.9417, 0.7458]]}, "structure_after_r2scan": {"lattice_angstrom": [[9.567, 5.524, 0.0], [-9.567, 5.524, 0.0], [0.0, 0.0, 45.796]], "sites_fractional": [["Ga", 0.9952, 0.4962, 0.6122], ["Ga", 0.1665, 0.8305, 0.6106], ["Ga", 0.0047, 0.9999, 0.6131], ["Ga", 0.1645, 0.3344, 0.6131], ["Ga", 0.3306, 0.6641, 0.6137], ["Ga", 0.3344, 0.162, 0.6105], ["Ga", 0.5011, 0.5025, 0.6108], ["Ga", 0.6751, 0.8352, 0.6134], ["Ga", 0.4956, 0.9884, 0.6148], ["Ga", 0.6603, 0.3284, 0.6117], ["Ga", 0.834, 0.6651, 0.612], ["Ga", 0.8276, 0.1659, 0.6149], ["N", 0.1649, 0.6625, 0.5981], ["N", 0.3356, 0.9943, 0.5978], ["N", 0.1685, 0.1686, 0.5994], ["N", 0.3321, 0.4995, 0.5989], ["N", 0.5028, 0.8272, 0.5996], ["N", 0.4972, 0.3325, 0.5979], ["N", 0.6704, 0.6701, 0.598], ["N", 0.8388, 0.0054, 0.5997], ["N", 0.6599, 0.1596, 0.5995], ["N", 0.8276, 0.4951, 0.5979], ["N", 0.0001, 0.833, 0.5976], ["N", 0.9943, 0.328, 0.599], ["Ga", 0.1666, 0.6659, 0.5559], ["Ga", 0.3344, 0.9988, 0.5556], ["Ga", 0.1665, 0.1672, 0.5563], ["Ga", 0.3329, 0.5003, 0.5562], ["Ga", 0.5004, 0.8324, 0.5567], ["Ga", 0.5001, 0.3335, 0.5555], ["Ga", 0.6679, 0.6681, 0.5557], ["Ga", 0.8344, 0.0015, 0.5566], ["Ga", 0.6656, 0.1651, 0.5566], ["Ga", 0.8327, 0.4996, 0.5558], ["Ga", 0.9997, 0.8333, 0.5556], ["Ga", 0.9985, 0.3321, 0.5564], ["N", 0.0, 0.5, 0.542], ["N", 0.1667, 0.8333, 0.542], ["N", 0.0, 0.0, 0.542], ["N", 0.1667, 0.3333, 0.542], ["N", 0.3333, 0.6667, 0.542], ["N", 0.3333, 0.1667, 0.542], ["N", 0.5, 0.5, 0.542], ["N", 0.6667, 0.8333, 0.542], ["N", 0.5, 0.0, 0.542], ["N", 0.6667, 0.3333, 0.542], ["N", 0.8333, 0.6667, 0.542], ["N", 0.8333, 0.1667, 0.542], ["Ga", 0.0, 0.5, 0.4992], ["Ga", 0.1667, 0.8333, 0.4992], ["Ga", 0.0, 0.0, 0.4992], ["Ga", 0.1667, 0.3333, 0.4992], ["Ga", 0.3333, 0.6667, 0.4992], ["Ga", 0.3333, 0.1667, 0.4992], ["Ga", 0.5, 0.5, 0.4992], ["Ga", 0.6667, 0.8333, 0.4992], ["Ga", 0.5, 0.0, 0.4992], ["Ga", 0.6667, 0.3333, 0.4992], ["Ga", 0.8333, 0.6667, 0.4992], ["Ga", 0.8333, 0.1667, 0.4992], ["N", 0.1667, 0.6667, 0.4853], ["N", 0.3333, 1.0, 0.4853], ["N", 0.1667, 0.1667, 0.4853], ["N", 0.3333, 0.5, 0.4853], ["N", 0.5, 0.8333, 0.4853], ["N", 0.5, 0.3333, 0.4853], ["N", 0.6667, 0.6667, 0.4853], ["N", 0.8333, 1.0, 0.4853], ["N", 0.6667, 0.1667, 0.4853], ["N", 0.8333, 0.5, 0.4853], ["N", 0.0, 0.8333, 0.4853], ["N", 1.0, 0.3333, 0.4853], ["Ga", 0.1667, 0.6667, 0.4425], ["Ga", 0.3333, 1.0, 0.4425], ["Ga", 0.1667, 0.1667, 0.4425], ["Ga", 0.3333, 0.5, 0.4425], ["Ga", 0.5, 0.8333, 0.4425], ["Ga", 0.5, 0.3333, 0.4425], ["Ga", 0.6667, 0.6667, 0.4425], ["Ga", 0.8333, 1.0, 0.4425], ["Ga", 0.6667, 0.1667, 0.4425], ["Ga", 0.8333, 0.5, 0.4425], ["Ga", 0.0, 0.8333, 0.4425], ["Ga", 1.0, 0.3333, 0.4425], ["N", 0.0, 0.5, 0.4286], ["N", 0.1667, 0.8333, 0.4286], ["N", 0.0, 0.0, 0.4286], ["N", 0.1667, 0.3333, 0.4286], ["N", 0.3333, 0.6667, 0.4286], ["N", 0.3333, 0.1667, 0.4286], ["N", 0.5, 0.5, 0.4286], ["N", 0.6667, 0.8333, 0.4286], ["N", 0.5, 0.0, 0.4286], ["N", 0.6667, 0.3333, 0.4286], ["N", 0.8333, 0.6667, 0.4286], ["N", 0.8333, 0.1667, 0.4286], ["Ga", 0.0, 0.5, 0.3858], ["Ga", 0.1667, 0.8333, 0.3858], ["Ga", 0.0, 0.0, 0.3858], ["Ga", 0.1667, 0.3333, 0.3858], ["Ga", 0.3333, 0.6667, 0.3858], ["Ga", 0.3333, 0.1667, 0.3858], ["Ga", 0.5, 0.5, 0.3858], ["Ga", 0.6667, 0.8333, 0.3858], ["Ga", 0.5, 0.0, 0.3858], ["Ga", 0.6667, 0.3333, 0.3858], ["Ga", 0.8333, 0.6667, 0.3858], ["Ga", 0.8333, 0.1667, 0.3858], ["N", 0.1667, 0.6667, 0.3718], ["N", 0.3333, 1.0, 0.3718], ["N", 0.1667, 0.1667, 0.3718], ["N", 0.3333, 0.5, 0.3718], ["N", 0.5, 0.8333, 0.3718], ["N", 0.5, 0.3333, 0.3718], ["N", 0.6667, 0.6667, 0.3718], ["N", 0.8333, 1.0, 0.3718], ["N", 0.6667, 0.1667, 0.3718], ["N", 0.8333, 0.5, 0.3718], ["N", 0.0, 0.8333, 0.3718], ["N", 1.0, 0.3333, 0.3718], ["H", 0.3333, 1.0, 0.3496], ["H", 0.1667, 0.1667, 0.3496], ["H", 0.3333, 0.5, 0.3496], ["H", 0.5, 0.8333, 0.3496], ["H", 0.6667, 0.6667, 0.3496], ["H", 0.6667, 0.1667, 0.3496], ["H", 0.8333, 0.5, 0.3496], ["H", 0.0, 0.8333, 0.3496], ["H", 1.0, 0.3333, 0.3496], ["Ga", 0.9941, 0.4969, 0.999], ["Ga", 0.1664, 0.834, 0.0057], ["Ga", 0.9999, 0.0028, 0.0007], ["Ga", 0.1649, 0.3367, 0.0001], ["Ga", 0.3459, 0.6696, 0.9955], ["Ga", 0.333, 0.1726, 0.0017], ["Ga", 0.497, 0.4967, 0.0005], ["Ga", 0.67, 0.8366, 0.0007], ["Ga", 0.5062, 0.0033, 0.9996], ["Ga", 0.6649, 0.3334, 0.9994], ["Ga", 0.8343, 0.6684, 0.9999], ["Ga", 0.8367, 0.1706, 0.9985], ["N", 0.1704, 0.666, 0.0106], ["N", 0.3351, 0.0029, 0.0131], ["N", 0.1668, 0.1705, 0.0144], ["N", 0.3321, 0.5017, 0.0141], ["N", 0.5019, 0.8363, 0.0139], ["N", 0.5016, 0.3342, 0.0152], ["N", 0.6663, 0.6666, 0.0133], ["N", 0.8346, 0.004, 0.0149], ["N", 0.6702, 0.1712, 0.0142], ["N", 0.8316, 0.5014, 0.014], ["N", 1.0, 0.832, 0.0153], ["N", 0.0004, 0.3362, 0.0142], ["Ga", 0.1677, 0.6643, 0.0559], ["Ga", 0.3354, 0.0018, 0.057], ["Ga", 0.1664, 0.1677, 0.0568], ["Ga", 0.3329, 0.5004, 0.0562], ["Ga", 0.5, 0.8334, 0.0562], ["Ga", 0.5013, 0.3343, 0.0571], ["Ga", 0.6664, 0.6666, 0.0563], ["Ga", 0.8331, 0.0011, 0.0567], ["Ga", 0.6681, 0.1679, 0.0563], ["Ga", 0.8326, 0.4998, 0.0564], ["Ga", 0.9984, 0.8329, 0.0576], ["Ga", 0.9996, 0.3328, 0.0564], ["N", 0.0, 0.5, 0.0707], ["N", 0.1667, 0.8333, 0.0707], ["N", 0.0, 0.0, 0.0707], ["N", 0.1667, 0.3333, 0.0707], ["N", 0.3333, 0.6667, 0.0707], ["N", 0.3333, 0.1667, 0.0707], ["N", 0.5, 0.5, 0.0707], ["N", 0.6667, 0.8333, 0.0707], ["N", 0.5, 0.0, 0.0707], ["N", 0.6667, 0.3333, 0.0707], ["N", 0.8333, 0.6667, 0.0707], ["N", 0.8333, 0.1667, 0.0707], ["Ga", 0.0, 0.5, 0.1134], ["Ga", 0.1667, 0.8333, 0.1134], ["Ga", 0.0, 0.0, 0.1134], ["Ga", 0.1667, 0.3333, 0.1134], ["Ga", 0.3333, 0.6667, 0.1134], ["Ga", 0.3333, 0.1667, 0.1134], ["Ga", 0.5, 0.5, 0.1134], ["Ga", 0.6667, 0.8333, 0.1134], ["Ga", 0.5, 0.0, 0.1134], ["Ga", 0.6667, 0.3333, 0.1134], ["Ga", 0.8333, 0.6667, 0.1134], ["Ga", 0.8333, 0.1667, 0.1134], ["N", 0.1667, 0.6667, 0.1274], ["N", 0.3333, 1.0, 0.1274], ["N", 0.1667, 0.1667, 0.1274], ["N", 0.3333, 0.5, 0.1274], ["N", 0.5, 0.8333, 0.1274], ["N", 0.5, 0.3333, 0.1274], ["N", 0.6667, 0.6667, 0.1274], ["N", 0.8333, 1.0, 0.1274], ["N", 0.6667, 0.1667, 0.1274], ["N", 0.8333, 0.5, 0.1274], ["N", 0.0, 0.8333, 0.1274], ["N", 1.0, 0.3333, 0.1274], ["Ga", 0.1667, 0.6667, 0.1701], ["Ga", 0.3333, 1.0, 0.1701], ["Ga", 0.1667, 0.1667, 0.1701], ["Ga", 0.3333, 0.5, 0.1701], ["Ga", 0.5, 0.8333, 0.1701], ["Ga", 0.5, 0.3333, 0.1701], ["Ga", 0.6667, 0.6667, 0.1701], ["Ga", 0.8333, 1.0, 0.1701], ["Ga", 0.6667, 0.1667, 0.1701], ["Ga", 0.8333, 0.5, 0.1701], ["Ga", 0.0, 0.8333, 0.1701], ["Ga", 1.0, 0.3333, 0.1701], ["N", 0.0, 0.5, 0.1841], ["N", 0.1667, 0.8333, 0.1841], ["N", 0.0, 0.0, 0.1841], ["N", 0.1667, 0.3333, 0.1841], ["N", 0.3333, 0.6667, 0.1841], ["N", 0.3333, 0.1667, 0.1841], ["N", 0.5, 0.5, 0.1841], ["N", 0.6667, 0.8333, 0.1841], ["N", 0.5, 0.0, 0.1841], ["N", 0.6667, 0.3333, 0.1841], ["N", 0.8333, 0.6667, 0.1841], ["N", 0.8333, 0.1667, 0.1841], ["Ga", 0.0, 0.5, 0.2268], ["Ga", 0.1667, 0.8333, 0.2268], ["Ga", 0.0, 0.0, 0.2268], ["Ga", 0.1667, 0.3333, 0.2268], ["Ga", 0.3333, 0.6667, 0.2268], ["Ga", 0.3333, 0.1667, 0.2268], ["Ga", 0.5, 0.5, 0.2268], ["Ga", 0.6667, 0.8333, 0.2268], ["Ga", 0.5, 0.0, 0.2268], ["Ga", 0.6667, 0.3333, 0.2268], ["Ga", 0.8333, 0.6667, 0.2268], ["Ga", 0.8333, 0.1667, 0.2268], ["N", 0.1667, 0.6667, 0.2408], ["N", 0.3333, 1.0, 0.2408], ["N", 0.1667, 0.1667, 0.2408], ["N", 0.3333, 0.5, 0.2408], ["N", 0.5, 0.8333, 0.2408], ["N", 0.5, 0.3333, 0.2408], ["N", 0.6667, 0.6667, 0.2408], ["N", 0.8333, 1.0, 0.2408], ["N", 0.6667, 0.1667, 0.2408], ["N", 0.8333, 0.5, 0.2408], ["N", 0.0, 0.8333, 0.2408], ["N", 1.0, 0.3333, 0.2408], ["H", 0.3333, 1.0, 0.2631], ["H", 0.1667, 0.1667, 0.2631], ["H", 0.3333, 0.5, 0.2631], ["H", 0.5, 0.8333, 0.2631], ["H", 0.6667, 0.6667, 0.2631], ["H", 0.6667, 0.1667, 0.2631], ["H", 0.8333, 0.5, 0.2631], ["H", 0.0, 0.8333, 0.2631], ["H", 1.0, 0.3333, 0.2631], ["Al", 0.8866, 0.5301, 0.7653], ["Ta", 0.2245, 0.8761, 0.8463], ["O", 0.7826, 0.1709, 0.8542], ["N", 0.5028, 0.6817, 0.8356], ["O", 0.3058, 0.661, 0.6541], ["O", 0.9913, 0.2396, 0.9046], ["O", 0.8399, 0.6569, 0.9589], ["O", 0.9661, 0.4536, 0.8532], ["O", 0.3531, 0.4677, 0.9148], ["O", 0.8065, 0.0905, 0.7462], ["N", 0.8479, 0.1745, 0.9569], ["Ta", 0.4671, 0.142, 0.9389], ["O", 0.3082, 0.8689, 0.7059], ["Ta", 0.8206, 0.35, 0.8266], ["N", 0.1406, 0.7428, 0.876], ["O", 0.3993, 0.6833, 0.9577], ["Ta", 0.6943, 0.0142, 0.9409], ["O", 0.7795, 0.1635, 0.6564], ["O", 0.5614, 0.1741, 0.7048], ["O", 0.3507, 0.4317, 0.7446], ["O", 0.8053, 0.8507, 0.8127], ["O", 0.6899, 0.8498, 0.9604], ["Al", 0.6336, 0.3376, 0.7274], ["O", 0.3009, 0.0999, 0.7007], ["O", 0.2655, 0.4946, 0.7944], ["Ta", 0.2867, 0.1294, 0.7793], ["O", 0.2562, 0.2138, 0.909], ["Al", 0.8105, 0.4883, 0.9444], ["Ta", 0.6697, 0.5356, 0.6761], ["N", 0.8186, 0.5228, 0.904], ["Ta", 0.0995, 0.7608, 0.7293], ["Ta", 0.2299, 0.5125, 0.7574], ["Ta", 0.8623, 0.0957, 0.8828], ["O", 0.8133, 0.9538, 0.914], ["O", 0.0852, 0.6327, 0.698], ["Ta", 0.391, 0.8761, 0.7835], ["O", 0.0416, 0.3277, 0.7527], ["O", 0.0655, 0.8642, 0.8274], ["Al", 0.9193, 0.8668, 0.8407], ["Ta", 0.0065, 0.5623, 0.8875], ["N", 0.8427, 0.6675, 0.6536], ["N", 0.5339, 0.0318, 0.9585], ["O", 0.3026, 0.9973, 0.925], ["O", 0.6402, 0.2816, 0.8423], ["O", 0.6709, 0.7801, 0.7559], ["O", 0.506, 0.0026, 0.7491], ["Al", 0.3013, 0.3267, 0.942], ["O", 0.3333, 0.7131, 0.7576], ["O", 0.8423, 0.4957, 0.8022], ["N", 0.1079, 0.0921, 0.7614], ["O", 0.3528, 0.2033, 0.9613], ["Ta", 0.4144, 0.4892, 0.8304], ["N", 0.5694, 0.8977, 0.7897], ["Al", 0.3302, 0.2773, 0.718], ["O", 0.8479, 0.2483, 0.7983], ["Ta", 0.3904, 0.7709, 0.6898], ["Ta", 0.6218, 0.7619, 0.802], ["O", 0.6414, 0.3181, 0.6527], ["O", 0.3614, 0.3032, 0.7991], ["O", 0.2358, 0.9212, 0.7519], ["Ta", 0.8711, 0.8521, 0.681], ["O", 0.033, 0.9889, 0.6533], ["O", 0.9028, 0.9923, 0.7076], ["O", 0.9418, 0.0152, 0.8599], ["Al", 0.0083, 0.3382, 0.9386], ["O", 0.6529, 0.3421, 0.9584], ["O", 0.9498, 0.3347, 0.6969], ["N", 0.5752, 0.8791, 0.7044], ["O", 0.5378, 0.5285, 0.6497], ["N", 0.5107, 0.45, 0.8651], ["N", 0.6703, 0.0575, 0.9011], ["N", 0.0329, 0.8364, 0.6982], ["O", 0.2746, 0.7807, 0.8153], ["O", 0.7605, 0.4409, 0.6975], ["O", 0.4613, 0.4704, 0.9614], ["O", 0.7335, 0.8833, 0.6537], ["Al", 0.4756, 0.2126, 0.6757], ["O", 0.4902, 0.363, 0.6959], ["Al", 0.8139, 0.3389, 0.673], ["O", 0.0194, 0.8902, 0.9076], ["O", 0.154, 0.3322, 0.9589], ["Al", 0.4009, 0.0436, 0.7261], ["Al", 0.7329, 0.6739, 0.7412], ["O", 0.359, 0.0329, 0.8002], ["Ta", 0.5924, 0.1287, 0.8708], ["N", 0.4224, 0.2267, 0.7486], ["Al", 0.8553, 0.2544, 0.7607], ["Al", 0.475, 0.4165, 0.7683], ["Ta", 0.6835, 0.5749, 0.8852], ["Al", 0.0112, 0.6773, 0.6679], ["O", 0.9445, 0.4571, 0.9601], ["N", 0.9959, 0.9659, 0.9621], ["O", 0.9026, 0.6859, 0.7484], ["Ta", 0.1138, 0.467, 0.6792], ["O", 0.0647, 0.5901, 0.755], ["O", 0.7797, 0.3548, 0.75], ["O", 0.5003, 0.9433, 0.6548], ["N", 0.9764, 0.4956, 0.653], ["O", 0.6382, 0.6574, 0.9164], ["O", 0.1538, 0.3659, 0.6523], ["Ta", 0.0174, 0.1451, 0.7349], ["Al", 0.1932, 0.029, 0.9016], ["Al", 0.6651, 0.9877, 0.671], ["O", 0.6363, 0.4871, 0.7475], ["O", 0.3384, 0.127, 0.6497], ["Al", 0.3307, 0.3622, 0.8842], ["O", 0.2773, 0.5777, 0.7071], ["N", 0.7189, 0.6897, 0.7015], ["Ta", 0.8821, 0.8441, 0.9358], ["O", 0.8056, 0.7119, 0.8611], ["O", 0.5469, 0.5561, 0.7937], ["O", 0.0764, 0.493, 0.9144], ["O", 0.2519, 0.0397, 0.8663], ["O", 0.5417, 0.217, 0.9017], ["Al", 0.4746, 0.6047, 0.9374], ["O", 0.1625, 0.2475, 0.7082], ["Al", 0.1829, 0.9855, 0.6713], ["O", 0.1582, 0.8292, 0.6509], ["O", 0.4461, 0.9744, 0.8561], ["O", 0.2521, 0.3863, 0.8535], ["Al", 0.6325, 0.931, 0.7461]]}, "definitions": "The barrier for holes is the channel's valence edge less the insulator's, and that for electrons is the insulator's conduction edge less the channel's. By our own rule, the glass's valence edge passes over one filled level for every 20 anions, which in oxides usually puts it 0.2 to 0.7 eV under the highest, and with nitrogen can put it further. Its conduction edge passes over up to as many empty levels that are spread over fewer than ten atoms.", "notes_on_the_results": {"known_limit": "Against 12 measured cases on GaN and SiC, ten of this method's conduction edges were within about 0.8 eV, as often high as low. MgO's was about 3 eV too low, and that of an oxide of Al and Ti 1.5 eV too high. So a change in the barrier for electrons between insulators was no better than predicting none. "}, "run_times": ["r²SCAN and HSE06 on the channel's crystal (4 atoms): 11 s on 16 vCPUs (Intel Xeon).", "melt, quench and vibrations of the glass with PET-MAD, 6 runs (107 atoms): 2,196 to 2,547 s each on 4 vCPUs (AMD EPYC).", "r²SCAN relaxation of the glass in the DFT code, 6 runs (107 atoms): 166 to 390 s each on 16 vCPUs (AMD EPYC, Intel Xeon).", "levels of the glass in the DFT code, once with HSE06 and twice with dielectric-dependent PBE0, 6 runs (107 atoms): 155 to 775 s each on 16 vCPUs (AMD EPYC, Intel Xeon).", "melt and quench of the insulator on the channel with PET-MAD, 10 runs (289 atoms): 1,052 to 3,709 s each on 16 vCPUs (AMD EPYC, Intel Xeon).", "r²SCAN relaxation of the stack in the DFT code, 10 runs (379 atoms): 379 to 1,660 s each on 16 vCPUs (AMD EPYC, Intel Xeon)."]}